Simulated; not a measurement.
{"formula": "SrSi(PO4)2", "space_group": "C2/m", "property": "relaxed structure and formation energy", "method": {"name": "r²SCAN", "program": "dft", "known_error": "On oxides and halides in our tests, it missed measured formation enthalpies by 0.07 eV per atom and volumes by 1% on average. Its competing phases and elements may have used any of our builds. Put on one zero, their energies agreed within 0.13 meV per atom in nine of ten, but about one magnetic run in fifty ended in another state."}, "notes": ["The hull is built from a list of measured and predicted phases of these elements, in the same method. Most of those were relaxed by a learned potential and then loosely by DFT, which in a few left the potential's cell as it was.", "A label such as O1 counts that element's sites, in the structure's order.", "Our list of phases has no other structure of this formula, so none was compared.", "The gap in r²SCAN is typically 20 to 30% too narrow, by our tests."], "caution": "Some of these results are doubtful; see the notes after them.", "values": {"formation_energy_eV_per_atom": -2.817, "energy_above_hull_meV_per_atom": 0, "cohesive_energy_eV_per_atom": 5.81, "band_gap_eV": 6.33, "gap_is_direct": false, "least_direct_gap_eV": 6.45, "density_g_per_cm3": 3.62, "volume_Å3_per_atom": 11.67, "magnetic_order": "none", "dimensions_of_bonding": 3, "is_polar": false, "nearest_neighbours_Å": {"P–O": 1.51, "Si–O": 1.72, "Sr–O": 2.6}, "neighbours": {"Sr": "10 O (2 at 2.60, 4 at 2.65 and 4 at 2.95 Å)", "Si": "6 O (2 at 1.72 and 4 at 1.79 Å) [SiO₆ octahedron, angles 87 to 93°]", "P": "4 O (1 at 1.51, 1 at 1.52 and 2 at 1.55 Å)", "O1": "1 P at 1.52 Å and 1 Si at 1.72 Å (P–O–Si 146°)", "O2": "1 P at 1.51 Å and 3 Sr (1 at 2.60 and 2 at 2.95 Å)", "O3": "1 P at 1.55 Å, 1 Si at 1.79 Å (P–O–Si 136°) and 1 Sr at 2.65 Å"}, "shortest_distances_of_other_pairs_Å": {"Sr–Si": 3.63}, "lowest_mixture_of_other_formulas": [{"formula": "Si5O(PO4)6", "space_group": "R-3", "share_of_atoms": 0.5, "formation_energy_eV_per_atom": -2.603, "structure_is_from": "the Materials Project"}, {"formula": "Sr2P2O7", "space_group": "Pnma", "share_of_atoms": 0.458, "formation_energy_eV_per_atom": -3.023, "structure_is_from": "the Materials Project"}, {"formula": "SiO2", "space_group": "P3_221", "share_of_atoms": 0.042, "formation_energy_eV_per_atom": -3.021, "structure_is_from": "the Materials Project"}], "energy_above_that_mixture_meV_per_atom": -4}, "structure": {"cell": {"a": 7.774, "b": 4.973, "c": 7.264, "beta": 94.26}, "sites": [["Sr", "2a", 0, 0, 0], ["Si", "2c", 0, 0, 0.5], ["P", "4i", 0.3654, 0, 0.7017], ["O", "4i", 0.2199, 0, 0.5502], ["O", "4i", 0.3135, 0, 0.8977], ["O", "8j", 0.0213, 0.2471, 0.3238]], "relaxed_in": "r²SCAN", "before_relaxation": {"source": "a calculated one from the Open Quantum Materials Database", "space_group": "C2/m", "cell": {"a": 7.722, "b": 4.98, "c": 7.206, "beta": 94.37}, "sites": [["Sr", "2a", 0, 0, 0], ["Si", "2c", 0, 0, 0.5], ["P", "4i", 0.3667, 0, 0.7041], ["O", "4i", 0.2225, 0, 0.547], ["O", "4i", 0.3131, 0, 0.9021], ["O", "8j", 0.0179, 0.2467, 0.3204]]}}, "notes_on_the_results": {"notes": ["A learned potential took the relaxation's first steps, and DFT finished it. Its relaxation looked for no distortion of lower symmetry, except any that an order of spins or orbitals brings. A separate calculation of its harmonic phonons, in the same method, gave an imaginary mode. That may mean that the crystal would distort at 0 K. These values are for the structure as given.", "Through its 10 O, Sr shares edges with 6 Sr, 2 Si and 4 P, and corners with 2 P. Through its 6 O, Si shares edges with 2 Sr, and corners with 6 P. Through its 4 O, P shares edges with 2 Sr, and corners with 1 Sr and 3 Si.", "The formation energy is relative to fcc Sr (ferromagnetic in r²SCAN, unlike the real metal; the moments lower that metal by about 8 meV per Sr atom), diamond Si, black P (measured enthalpies usually start from red P or else from white P, which lies higher) and O₂ molecules.", "The relaxed crystal is itself among the listed phases, one from OQMD.", "No moments survive from a start with parallel spins.", "The band gap is indirect, from the zone-boundary point k = (1, 0, 0) to Γ. The least direct gap lies at Γ. Here k is in the reciprocal axes of the conventional cell."]}, "run_times": {"relaxation_and_ground_state": ["The learned potential PET-MAD, first guess at the structure, which DFT may not use (12 atoms): 16 s on 4 vCPUs (AMD EPYC).", "r²SCAN single point, 2 runs (12 atoms): 9 s (64 k-points, spin-polarised) and 11 s (288 k-points) on 4 vCPUs (AMD EPYC).", "r²SCAN relaxation (12 atoms, 64 k-points, 5 steps): 7 s on 4 vCPUs (AMD EPYC).", "r²SCAN single point with band energies (12 atoms, 64 k-points, bands at 149 k-points): 6 s on 16 vCPUs (AMD EPYC).", "r²SCAN single point with band energies (12 atoms, 64 k-points, bands at 37 k-points): 8 s on 4 vCPUs (AMD EPYC).", "Together these used 5.0 vCPU-minutes."]}}